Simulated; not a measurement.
{"formula": "Al2TiBr8", "space_group": "C2/c", "property": "electronic permittivity and Born charges", "method": {"name": "HSE06 perturbation theory, with the ions held, on the structure from r²SCAN+U+rVV10 (U = 1.4 eV on Ti), in its magnetic order", "program": "dft", "known_error": "In our tests of HSE06 on 15 magnetic insulators, beside four in which it gave no value or didn't finish, the electronic permittivity was typically 6% from the measured one, and no crystal's mean error was much over 10%, except in two compounds of Eu, whose values were 20 and 51% too high, but no tested crystal was made of layers or chains."}, "notes": ["The indices and the reflectance, at normal incidence, hold well below the gap and above the vibrations, and the polarisability is by Clausius and Mossotti's relation. A single permittivity is a mean over directions, and the single index and the reflectance follow from the mean electronic permittivity. The principal indices are listed lowest first, and the birefringence is their spread.", "Tensors have x along a and y in the plane of a and b, and a Born tensor is that of the atom at its site's listed position, with a row for each direction of the field. An element's sites are numbered in the structure's order.", "The structure's stability wasn't tested in HSE06.", "The remaining notes are on the crystal's structure and ground state.", "In our tests on five chlorides and bromides, the gap in r²SCAN with a U was up to 1.5 eV too narrow.", "r²SCAN+U+rVV10 can choose the wrong magnetic order, or give one to a crystal that really has none."], "structure": {"cell": {"a": 18.126, "b": 7.93, "c": 12.481, "beta": 131.56}, "sites": [["Al", "8f", 0.0896, 0.2552, 0.0332], ["Ti", "4e", 0, 1.0095, 0.25], ["Br", "8f", 0.0709, 0.2396, 0.6887], ["Br", "8f", 0.0896, 0.2594, 0.2209], ["Br", "8f", 0.1597, 0.0066, 0.0347], ["Br", "8f", 0.1692, 0.4878, 0.0515]], "relaxed_in": "r²SCAN+U+rVV10 (U = 1.4 eV on Ti)", "starting_structure": "a calculated one from the Materials Project"}, "values": {"electronic_permittivity": 3.14, "refractive_index": 1.77, "principal_refractive_indices": [1.729, 1.768, 1.816], "birefringence": 0.086, "reflectance_below_the_gap": 0.077, "electronic_polarisability_Å3_per_formula_unit": 33.3, "electronic_permittivity_tensor": [[3.12, 0, -0.15], [0, 3.12, 0], [-0.15, 0, 3.17]], "born_charges_e": [{"site": "Al", "mean": 2.37, "tensor": [[2.25, 0.03, -0.41], [0.24, 2.4, 0.09], [-0.25, 0.41, 2.47]]}, {"site": "Ti", "mean": 1.84, "tensor": [[1.89, 0, -0.25], [0, 1.8, 0], [-0.44, 0, 1.82]]}, {"site": "Br1", "mean": -0.77, "tensor": [[-0.62, -0.23, -0.11], [-0.18, -0.62, 0.18], [-0.1, 0.29, -1.06]]}, {"site": "Br2", "mean": -0.9, "tensor": [[-1.17, -0.36, 0.61], [-0.37, -0.65, 0.18], [0.59, 0.13, -0.9]]}, {"site": "Br3", "mean": -0.77, "tensor": [[-0.58, 0.38, 0.04], [0.33, -0.86, -0.17], [0.03, -0.18, -0.87]]}, {"site": "Br4", "mean": -0.85, "tensor": [[-0.83, -0.42, 0], [-0.46, -1.17, -0.06], [-0.04, -0.14, -0.55]]}]}, "ground_state": {"method": "r²SCAN+U+rVV10", "program": "dft", "energy_above_hull_meV_per_atom": 0, "magnetic_order": "antiferromagnetic"}, "run_times": {"this_property": ["HSE06 single point (22 atoms, 12 k-points, spin-polarised): 16 min on 16 vCPUs (Intel Xeon).", "HSE06 DFPT permittivity and Born charges with their ground state (22 atoms, 12 k-points, further k-points of its own for the field's response, spin-polarised): 11 min on 32 vCPUs (Intel Xeon).", "Together these used 10 vCPU-hours."]}}